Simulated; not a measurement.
{"series": "Core levels after a step on α-cristobalite SiO₂(101) with 4.9 single silanols per nm²: MEt₃ binds at O–H and loses Et as C₂H₆", "what_changes": "the central atom M", "about": "These values are gathered from the members' own records, and the series may have further members that aren't given here. A pair of members is compared in the methods that have both. The methods disagree on it if two put it in opposite orders, each by more than any stated margin, and it's otherwise too close to tell if one is within that margin. Signs are counted likewise. A percentage is null where the mean size is within the margin. Agreement between methods doesn't show that they're right.", "quantities": [{"quantity": "C 1s binding energy from the clean face's vacuum level, in eV", "methods_and_checks": ["Plane-wave PAW DFT in VASP 6.6.1, as the difference of total energies with and without a core hole, corrected on a surface for the hole's periodic images. Each functional takes the same structure, which r²SCAN+rVV10 in our DFT code relaxed, mostly from a learned potential's proposal. Each element's binding energies are tied to one measured line, so the functionals' agreement on their size shows little, and it's their changes between members that test them. The runs have a frozen core, and on our test molecules r²SCAN's 2p shifts of Al, Si, P and S were on average 6 to 7% larger than all-electron PySCF's, by up to 0.6 eV, and some metals' were off by as large a share or more. A small shift whose initial- and final-state parts nearly cancel can be off by a larger one. A member with unlike atoms of an element gives the sort that its note names. Unless the quantity names an element, that atom can be of another element from one member to the next, as the one that binds comes first. Outside metals each face has its own zero, its vacuum level, so a change of binding energy between faces includes that of their potentials, and spectra wouldn't show it as it stands. Members can differ in their site and coverage, and their own records have the known errors."], "members": [{"member": "Al (monomer)", "note": "1s of C in C4H10Al, bonded to 2 H, C and Al; the mean of 1 at 288.60 and 1 at 288.95 in r²SCAN; its sort is unchecked against measurements", "r²SCAN": 288.78, "HSE06": 288.83, "PBEsol": 288.9}, {"member": "Ga", "note": "1s of C in C4H10Ga, bonded to 2 H, C and Ga; its sort is unchecked against measurements", "r²SCAN": 289.12, "HSE06": 289.16, "PBEsol": 289.22}], "agreement": {"margin": 0.1, "all methods": {"on_each_member's_sign": {"agree": 2, "disagree": 0}, "on_each_pair's_order": {"agree": 1, "disagree": 0}}, "HSE06 against r²SCAN": {"on_each_member's_sign": {"agree": 2, "disagree": 0}, "on_each_pair's_order": {"agree": 1, "disagree": 0}, "mean_difference": 0.045, "mean_absolute_difference_as_percent_of_the_mean_size": 0.0, "mean_absolute_difference_in_changes_between_members_as_percent_of_their_mean_size": 2.9}, "PBEsol against r²SCAN": {"on_each_member's_sign": {"agree": 2, "disagree": 0}, "on_each_pair's_order": {"agree": 1, "disagree": 0}, "mean_difference": 0.11, "mean_absolute_difference_as_percent_of_the_mean_size": 0.0, "mean_absolute_difference_in_changes_between_members_as_percent_of_their_mean_size": 5.9}}}, {"quantity": "shift from the substrate's own line, of a surface atom that the species has changed, in eV", "methods_and_checks": ["Plane-wave PAW DFT in VASP 6.6.1, as the difference of total energies with and without a core hole, corrected on a surface for the hole's periodic images. Each functional takes the same structure, which r²SCAN+rVV10 in our DFT code relaxed, mostly from a learned potential's proposal. Each element's binding energies are tied to one measured line, so the functionals' agreement on their size shows little, and it's their changes between members that test them. The runs have a frozen core, and on our test molecules r²SCAN's 2p shifts of Al, Si, P and S were on average 6 to 7% larger than all-electron PySCF's, by up to 0.6 eV, and some metals' were off by as large a share or more. A small shift whose initial- and final-state parts nearly cancel can be off by a larger one. A member with unlike atoms of an element gives the sort that its note names. Unless the quantity names an element, that atom can be of another element from one member to the next, as the one that binds comes first. Outside metals each face has its own zero, its vacuum level, so a change of binding energy between faces includes that of their potentials, and spectra wouldn't show it as it stands. Members can differ in their site and coverage, and their own records have the known errors."], "members": [{"member": "Al (monomer)", "note": "1s of surface O bonded to Si, and to Al of the species; its sort is unchecked against measurements", "r²SCAN": -1.47, "HSE06": -1.51, "PBEsol": -1.43}, {"member": "Ga", "note": "1s of surface O bonded to Si, and to Ga of the species; its sort is unchecked against measurements", "r²SCAN": -1.6, "HSE06": -1.62, "PBEsol": -1.51}], "agreement": {"margin": 0.1, "all methods": {"on_each_member's_sign": {"agree": 2, "disagree": 0}, "on_each_pair's_order": {"agree": 0, "disagree": 0, "too_close_to_tell": 1}}, "HSE06 against r²SCAN": {"on_each_member's_sign": {"agree": 2, "disagree": 0}, "on_each_pair's_order": {"agree": 1, "disagree": 0}, "mean_difference": -0.03, "mean_absolute_difference_as_percent_of_the_mean_size": 2.0, "mean_absolute_difference_in_changes_between_members_as_percent_of_their_mean_size": 15.4}, "PBEsol against r²SCAN": {"on_each_member's_sign": {"agree": 2, "disagree": 0}, "on_each_pair's_order": {"agree": 0, "disagree": 0, "too_close_to_tell": 1}, "mean_difference": 0.065, "mean_absolute_difference_as_percent_of_the_mean_size": 4.2, "mean_absolute_difference_in_changes_between_members_as_percent_of_their_mean_size": 38.5}}}]}